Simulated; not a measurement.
{"material": "amorphous Sb₃₇Te₅₄Se₉", "family": "selector and phase-change alloys", "design": {"base": "Te", "second": "Se", "second_percent": 9, "third": "Sb", "third_percent": 37, "fourth": null, "fourth_percent": 0}, "nominal_atomic_percent": {"Sb": 37.0, "Se": 9.0, "Te": 54.0}, "method": "One cell of this glass, which learned potentials quenched from the melt and DFT then relaxed. One cell's values scatter about the glass's. The melts were cooled under a load, which was chosen to bring six trial glasses near their measured densities. So fast a quench leaves more disorder than a real glass has, and the composition may really crystallise or unmix. VASP then calculated the cells in r²SCAN+rVV10 at one k-point, without spin. A cell counts as relaxed if no force is over 0.15 eV/Å. A learned potential proposes how the ions follow a strain or a field, and directions in which it slides are pinned. That can leave one cell's modulus a fifth too high. The moduli are Voigt's averages, an upper bound. Neighbours are counted within 0.4 Å of the sum of their covalent radii but not across four-membered rings, and their means are over the atoms. The mean bond length averages each kind of bond's median. The formation energy is from the elements' crystals and molecules, whose runs had their own cutoff and k-meshes, with no correction. The electrons' responses are plain r²SCAN's. The spectrum is of independent electrons on a finer mesh, with the empty bands raised by HSE06's shift. Tauc's line is fitted where α is 100,000 to 400,000 per cm. The index is at 1550 nm, from that spectrum alone. The index leaves out the defects' absorption, below the Tauc gap or under 0.25 eV in r²SCAN. A nearly gapless cell's index can be a fifth from the others'.", "check_against_measurements": {"summary": "Against measurements on chalcogenide films and glasses, this method's mean error, and its root-mean-square error in a change, were: density 3% low and 4% (32 cases, and 1 with no value); Young's modulus 14% low and 20% (32 cases); index 7% high and 11% (18 cases); dielectric constant κ 4% high and 24% (8 cases, and 2 with no value); Tauc gap 22% low and 29% (27 cases). Over amorphous materials of all sorts, they were 1% high and 2% for 50 bond lengths, and 1% high and 13% for 53 coordination numbers. Between like materials the Tauc gap did no better than predicting no change. There were too few cases to judge dielectric constant κ. No formation energy or thermal conductivity was compared.", "properties": {"density": {"bar": "met", "least_change_taken_as_resolved": "10%"}, "Young's modulus": {"bar": "missed, with an error in a change of 20%, against a bar of 13% and 44% for predicting no change", "least_change_taken_as_resolved": "22%"}, "refractive index": {"bar": "missed, with an error in a change of 11%, against a bar of 3.5% and 22% for predicting no change", "least_change_taken_as_resolved": "13%"}, "mean bond length": {"bar": "missed, with an error in a change of 2.7% among films, against a bar of 2% and 22% for predicting no change", "least_change_taken_as_resolved": "4%"}, "mean coordination number": {"bar": "missed, with an error in a change of 13% (15% among films), against a bar of 10% and 69% for predicting no change", "least_change_taken_as_resolved": "17%"}}, "failed": {"Tauc gap, between like materials": "an error in a change of 29%, against a bar of 9% and 24% for predicting no change"}}, "atoms_in_the_cell": {"Sb": 36, "Se": 9, "Te": 53}, "density_g_per_cm3": 5.724, "mean_coordination": 2.592, "mean_bond_length_angstrom": 2.856, "formation_energy_ev_per_atom": -0.024, "failures": ["It gave no elastic constants. They came out unstable, which this method's noise can cause."], "structure_from_the_learned_potential": {"cubic_cell_side_angstrom": 14.88, "positions_angstrom": {"Sb": [[14.3, 10.422, 12.187], [12.522, 9.006, 0.585], [13.751, 11.333, 3.468], [1.696, 0.915, 9.062], [1.014, 10.432, 8.176], [13.924, 6.823, 2.498], [6.775, 12.9, 2.183], [1.08, 5.732, 5.876], [14.021, 13.942, 6.163], [4.782, 4.972, 11.004], [10.052, 12.117, 14.865], [3.491, 6.416, 3.22], [5.88, 12.564, 5.663], [6.98, 11.939, 9.309], [7.07, 5.568, 5.224], [6.718, 7.994, 8.264], [5.524, 11.988, 13.068], [4.824, 2.114, 2.452], [8.862, 1.965, 4.737], [5.748, 0.99, 8.309], [2.801, 0.433, 5.005], [11.022, 11.812, 10.67], [10.562, 4.167, 9.057], [2.579, 13.62, 0.885], [14.324, 3.112, 0.172], [11.011, 1.227, 14.013], [12.43, 7.898, 6.201], [6.196, 5.075, 0.353], [2.808, 8.539, 11.41], [8.326, 9.639, 11.977], [14.177, 6.71, 10.066], [10.307, 4.783, 1.095], [3.385, 1.989, 13.577], [8.361, 6.764, 12.664], [10.748, 0.421, 10.764], [4.448, 9.227, 0.983]], "Se": [[5.831, 14.727, 10.657], [8.42, 7.514, 6.346], [5.853, 9.861, 11.215], [10.674, 13.623, 8.759], [7.666, 13.563, 7.272], [9.057, 14.094, 1.425], [2.234, 7.738, 1.405], [6.246, 14.824, 3.936], [3.796, 4.286, 1.03]], "Te": [[13.0, 14.041, 3.108], [0.602, 1.684, 6.259], [9.073, 9.798, 9.103], [5.091, 10.549, 7.685], [5.155, 14.489, 0.024], [9.235, 7.475, 0.469], [7.928, 11.135, 4.314], [4.756, 6.269, 6.755], [7.791, 3.403, 6.919], [0.253, 4.447, 3.5], [3.536, 14.074, 7.774], [13.225, 2.288, 12.59], [9.45, 3.752, 13.552], [14.778, 10.711, 0.55], [4.211, 3.001, 5.066], [0.203, 8.434, 5.309], [1.858, 4.386, 12.838], [1.969, 1.226, 2.278], [11.984, 2.137, 1.653], [11.946, 11.481, 6.049], [13.25, 13.3, 11.87], [12.703, 2.165, 9.022], [3.029, 10.949, 13.925], [0.98, 14.79, 13.722], [3.851, 3.096, 8.82], [7.176, 10.546, 14.867], [11.609, 9.477, 12.824], [2.09, 7.702, 8.761], [10.365, 13.046, 4.284], [13.053, 5.666, 14.878], [4.029, 8.673, 5.062], [3.267, 14.745, 11.628], [5.535, 7.082, 13.314], [11.528, 5.867, 11.104], [11.416, 3.308, 5.063], [11.409, 1.051, 6.774], [0.661, 4.132, 10.335], [1.248, 12.403, 4.985], [7.349, 5.519, 9.811], [3.92, 10.991, 3.13], [0.41, 7.663, 12.728], [5.917, 3.044, 12.67], [13.478, 5.414, 7.339], [8.989, 13.254, 12.077], [2.148, 11.211, 10.66], [12.602, 13.524, 14.66], [8.745, 2.323, 10.302], [14.747, 13.366, 8.912], [10.948, 10.526, 2.316], [13.372, 9.744, 9.353], [6.159, 7.15, 2.468], [11.383, 6.722, 3.833], [7.921, 3.183, 2.385]]}}, "structure_relaxed_by_dft": {"cubic_cell_side_angstrom": 15.095, "positions_angstrom": {"Sb": [[14.35, 10.758, 12.541], [12.318, 8.972, 0.627], [13.487, 11.676, 3.224], [1.971, 1.363, 9.079], [0.873, 10.898, 8.562], [14.307, 7.022, 2.507], [6.585, 12.968, 2.26], [1.283, 6.79, 6.086], [14.119, 14.216, 6.404], [4.747, 5.262, 11.355], [9.793, 12.28, 15.028], [3.587, 6.01, 2.983], [5.617, 12.299, 5.786], [6.99, 11.913, 9.385], [6.918, 4.981, 5.001], [7.423, 7.883, 7.522], [5.68, 11.891, 13.256], [5.23, 1.968, 2.493], [8.848, 1.549, 4.636], [5.805, 0.855, 8.203], [2.668, 0.246, 5.207], [10.879, 12.36, 10.956], [10.34, 4.686, 8.992], [2.822, 13.995, 0.96], [0.475, 2.317, 14.86], [11.656, 1.577, 0.006], [12.392, 7.975, 6.204], [6.443, 5.201, 0.335], [2.755, 8.965, 11.907], [8.487, 9.508, 12.072], [14.627, 6.95, 10.127], [10.848, 5.004, 0.897], [3.747, 1.988, 13.603], [8.943, 6.56, 12.396], [11.024, 1.035, 10.982], [4.385, 9.173, 1.184]], "Se": [[5.982, 15.028, 10.696], [8.978, 6.82, 5.813], [5.996, 9.932, 11.4], [10.262, 14.274, 9.245], [7.518, 13.412, 7.208], [8.825, 14.108, 1.55], [2.38, 7.493, 1.162], [6.042, 14.873, 4.04], [4.103, 4.17, 0.915]], "Te": [[12.438, 14.396, 3.258], [0.65, 1.854, 6.358], [9.251, 9.988, 9.356], [5.107, 10.407, 7.935], [5.274, 14.935, 14.941], [9.618, 7.453, 0.196], [7.452, 10.944, 4.119], [5.101, 6.239, 6.91], [8.005, 3.081, 6.88], [0.749, 5.007, 3.82], [3.454, 14.247, 7.929], [13.315, 2.558, 13.057], [9.708, 3.781, 13.701], [14.723, 10.823, 0.802], [4.41, 3.207, 4.93], [14.899, 9.106, 5.389], [2.212, 4.742, 12.677], [2.246, 1.336, 2.374], [13.817, 1.955, 1.914], [12.224, 11.832, 6.57], [13.208, 13.758, 12.09], [12.6, 2.538, 9.122], [3.149, 11.03, 14.298], [1.026, 14.729, 13.978], [4.152, 3.162, 8.829], [7.26, 10.496, 0.046], [11.632, 9.934, 13.129], [2.092, 7.85, 9.179], [10.499, 13.428, 5.091], [13.581, 5.569, 0.144], [3.699, 8.394, 5.076], [3.549, 15.053, 11.558], [5.639, 7.098, 13.481], [11.461, 6.403, 11.0], [11.525, 2.595, 4.803], [11.38, 0.834, 6.958], [0.492, 4.061, 10.619], [1.104, 12.864, 4.909], [7.626, 5.926, 9.702], [3.252, 10.691, 3.318], [0.33, 8.061, 13.067], [6.116, 3.157, 12.69], [13.688, 5.803, 7.504], [8.899, 13.572, 12.577], [2.073, 11.584, 11.023], [12.42, 13.856, 14.8], [8.816, 2.764, 10.451], [14.999, 13.651, 9.052], [10.898, 10.536, 2.497], [13.542, 9.948, 9.751], [6.335, 7.153, 2.498], [11.854, 6.5, 3.839], [8.123, 3.213, 2.473]]}}, "run_times": ["melt and quench on a learned NEP in LAMMPS, and an anneal on PET-MAD-S 1.6, 6 runs (98 to 102 atoms): 962 to 2,204 s each on 4 vCPUs (AMD EPYC).", "r²SCAN+rVV10 relaxation in VASP, 6 runs (98 to 102 atoms): 998 to 1,869 s each on 16 vCPUs (AMD EPYC, Intel Xeon).", "r²SCAN response to a field in VASP, with no result, 3 runs: 83 to 117 s each on 16 vCPUs (AMD EPYC, Intel Xeon).", "r²SCAN+rVV10 elastic constants in VASP, 5 runs (98 to 102 atoms): 1,213 to 1,509 s each on 16 vCPUs (AMD EPYC, Intel Xeon).", "HSE06 levels in VASP, 4 runs (98 to 102 atoms): 176 to 261 s each on 16 vCPUs (AMD EPYC, Intel Xeon).", "r²SCAN optical spectrum in VASP, 4 runs (98 to 102 atoms): 735 to 1,293 s each on 16 vCPUs (AMD EPYC).", "r²SCAN response to a field in VASP (102 atoms): 3,076 s on 16 vCPUs (AMD EPYC).", "r²SCAN+rVV10 force constants in VASP (102 atoms): 1,057 s on 16 vCPUs (Intel Xeon).", "r²SCAN+rVV10 elastic constants in VASP, with no result: 1,032 s on 16 vCPUs (AMD EPYC)."]}